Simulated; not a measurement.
{"formula": "Mn4Pd7Pt", "space_group": "P-1", "property": "electric field gradients and quadrupole couplings", "method": {"name": "r²SCAN", "program": "our DFT code", "known_error": "These runs use our DFT code's usual PAW data, as the ground state did."}, "notes": ["The gradients are for atoms at rest. Vzz is the tensor's principal value of largest size. A coupling is the size of eQVzz/h, for the isotope's tabulated quadrupole moment Q (Stone, IAEA, INDC(NDS)-0833, 2021). A site's number counts its element's sites in the structure's order.", "Spin–orbit coupling is left out, which can move the gradients at and beside Pt. In our tests it moved some heavy elements' by next to nothing, and Bi's in Bi₂Se₃ by over half.", "We haven't compared a gradient at Pt with measurement, so the known error doesn't cover it.", "The gradients are those of the magnetic state, whose order, uneven filling of the orbitals or slight distortion can give a site a gradient or an asymmetry that the structure's symmetry forbids. Where it makes a site's atoms differ, the largest is given. An NQR line leaves out the hyperfine field of that order, which would split it.", "The remaining notes are on the crystal's structure and ground state.", "r²SCAN can give a metal moments that are too large, or that the real one lacks, and can choose the wrong order.", "r²SCAN's large moments on Mn made several metals' volumes over 5% too large in our tests."], "caution": "Some of these results are doubtful; see the notes after them.", "values": {"sites": {"Mn1": {"Vzz_1e21_V_per_m2": -1.32, "asymmetry": 0.51, "isotope": "55Mn", "quadrupole_coupling_size_MHz": 10.6, "highest_NQR_line_MHz": 3.02}, "Mn2": {"Vzz_1e21_V_per_m2": 1.68, "asymmetry": 0.44, "isotope": "55Mn", "quadrupole_coupling_size_MHz": 13.4, "highest_NQR_line_MHz": 3.88}, "Pd1": {"Vzz_1e21_V_per_m2": 4.71, "asymmetry": 0.55, "isotope": "105Pd", "quadrupole_coupling_size_MHz": 75.2, "highest_NQR_line_MHz": 21.5}, "Pd2": {"Vzz_1e21_V_per_m2": 3.32, "asymmetry": 0.3, "isotope": "105Pd", "quadrupole_coupling_size_MHz": 53.0, "highest_NQR_line_MHz": 15.6}, "Pd3": {"Vzz_1e21_V_per_m2": 2.73, "asymmetry": 0.21, "isotope": "105Pd", "quadrupole_coupling_size_MHz": 43.6, "highest_NQR_line_MHz": 13.0}, "Pd4": {"Vzz_1e21_V_per_m2": 3.92, "asymmetry": 0.51, "isotope": "105Pd", "quadrupole_coupling_size_MHz": 62.5, "highest_NQR_line_MHz": 17.9}, "Pt": {"Vzz_1e21_V_per_m2": 8.21, "asymmetry": 0.9, "Vzz_axis": "at 27° to its shortest bond (to Mn)"}}}, "structure": {"cell": {"a": 5.5, "b": 6.123, "c": 6.194, "alpha": 72.74, "beta": 64.37, "gamma": 77.85}, "sites": [["Mn", "2i", 0.0901, 0.3231, 0.183], ["Mn", "2i", 0.3395, 0.3208, 0.657], ["Pd", "1a", 0, 0, 0], ["Pd", "2i", 0.1715, 0.6615, 0.3349], ["Pd", "2i", 0.2506, 0.0019, 0.4994], ["Pd", "2i", 0.3956, 0.6539, 0.8369], ["Pt", "1d", 0.5, 0, 0]], "relaxed_in": "r²SCAN", "starting_structure": "a calculated one from the Alexandria database"}, "ground_state": {"method": "r²SCAN", "program": "our DFT code", "energy_above_hull_meV_per_atom": 53, "magnetic_order": "antiferromagnetic"}, "notes_on_the_results": {"notes": ["By Löwdin's projections in our DFT code, Pt's d orbitals hold 9.14 electrons, and dxy + dx²−y² − (dxz + dyz)/2 − dz² is 0.00, with z along the axis of Vzz. These counts move charge from anions to cations, so they compare only between sites with like neighbours, and to about 0.03 electron. A positive imbalance makes Vzz more positive, but uneven p orbitals, which aren't counted, often outweigh it.", "The gradient at Pd1, Pd2, Pd3, Pd4 and Pt is what is left of large parts that cancel. In our repeats of gradients over 0.3 × 10²¹ V/m² that passed our other checks, our DFT code's and VASP's sizes differed by over a quarter at 3 of 36 sites of Pd.", "At Mn1, Mn2, Pd1, Pd2, Pd3 and Pd4, a coarser mesh of k-points may change the gradient by up to a quarter, or by 0.04 × 10²¹ V/m² where it is small.", "Where the asymmetry is near 1, Vzz's sign and axis say little."]}, "run_times": {"this_property": ["Our DFT code, r²SCAN single point with electric field gradients (12 atoms, 1,170 k-points, spin-polarised): 17 min on 16 vCPUs (Intel Xeon).", "Our DFT code, r²SCAN single point with electric field gradients on a coarser k-mesh as a check (12 atoms, 560 k-points, spin-polarised): 4.8 min on 16 vCPUs (Intel Xeon).", "Our DFT code, r²SCAN single point (12 atoms, 560 k-points, spin-polarised): 7.5 min on 16 vCPUs (Intel Xeon).", "Together these used 7.7 vCPU-hours."]}}